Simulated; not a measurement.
{"step": "SiCl2CH3* → CH3* + SiCl2*", "face": "Mo₅Si₃(110)", "about": "Part of a network of reactions for the thermal atomic layer deposition of Mo5Si3 on itself. The slab was cut from the crystal at rev-vdW-DF2's lattice (a = 9.661, c = 4.905 Å), and is 6.8 Å thick, with its lowest 39% of atoms held and Si outermost. In rev-vdW-DF2 it had the lowest surface energy of 18 endings of 3 low-index faces that aren't polar, each in its smallest cell, at chemical potentials midway between those of the film's equilibria with its two neighbouring solids. In rev-vdW-DF2's tests of this slab with Cl, CO and an adatom, a finer k-mesh than the energies' moved an energy of adsorption by up to 0.01 eV (0.7%), a wider cell (where the site was the same) by 0.010 eV (0.5%), and more held layers by 0.11 eV (5.8%), where the percentages are of those energies' mean size.", "method": "Plane-wave PAW DFT in our DFT code. rev-vdW-DF2 made the structures and vibrations, from starts that learned potentials proposed, and r²SCAN+rVV10, optB88-vdW and RPBE are single points on those structures. optB88-vdW is close kin to rev-vdW-DF2, so their agreement shows little, and RPBE has no dispersion, so it binds large fragments too weakly. A star marks what is adsorbed. Each fragment is alone in its cell on a clean face, where a film that grows is crowded and rough. Energies are electronic, with no zero-point energy unless they say so. The slab is Mo30Si24, with its lowest 21 atoms held, in a cell of 1.01 nm² by 25 Å, with a dipole correction. Its k-mesh is 2×2 shifted for structures and 3×3 for energies, which are extrapolated from a Gaussian smearing of 0.2 eV. Each energy had a search for lower electronic states. rev-vdW-DF2's also tested for a magnet, and the other methods have spin only where it found one. Wavenumbers are with the slab held still, so by the reduced mass the stretch of a bond to one of its atoms is too low, by up to about half where that atom is much the lighter. Reactants and products are each at their lowest found, and apart, from runs that aren't among those timed here. Atoms count as bonded within 1.22 times the sum of their covalent radii plus 0.1 Å, and hollows of different stacking aren't told apart.", "search": "The learned potential PET-MAD began 18 scans and 40 guesses with the bonds half made, and refined the lowest, which it also tried at 24 other places. Another learned potential climbed from 32 copies of the lowest tops. DFT tried 2 of the lowest paths, and a lower one may exist. Moves between sites and conformers are taken to be faster than the step. One calculator jumped between all these structures, which is the likely cause of any warning on its trajectory's energy.", "known_errors": ["Against 15 barriers of small molecules on Ru, Rh, Ir and NiAl, derived from measurements (three are those of functionals that match molecular beams, one of them RPBE), the mean absolute error was 0.41 eV (46% of the mean size) in rev-vdW-DF2, 0.50 (55%) in r²SCAN+rVV10, 0.35 (39%) in optB88-vdW and 0.16 (18%) in RPBE. On average rev-vdW-DF2 put the 7 from the gas 0.56 eV (77%) too low, the 5 splittings on the surface 0.29 eV (31%) too low and the 3 recombinations 0.28 eV (22%) too high. In rev-vdW-DF2, 29 differences between them of over 0.2 eV (0.87 on average) were 58% off, and 86% had the right sign. So rev-vdW-DF2 missed our pass mark (0.2 eV and 25%, with differences under 50% off and 85% right in sign). RPBE met it. Trends between faces are barely tested. No measured case had a halogen, a precursor or a large ligand, or was on Mo or a silicide.", "A random 162 steps were searched again on PET-MAD alone, about three times as hard and from another seed. In rev-vdW-DF2 its top was over 0.1 eV lower (about 14% of a typical barrier) in 24, and that much higher in 11. Only 10 of the lower ones were converged saddles that lead to the products, and those were at most 0.5 eV lower.", "As a test of the program alone, VASP made r²SCAN+rVV10 single points on the same structures for 1099 steps of smaller fragments without spin. Its barriers differed from our DFT code's by a mean 0.004 eV (0.6% of their mean size), and by at most 0.03."], "outcome": "The top is a saddle that was converged on DFT's forces, with a negative curvature along its mode. DFT relaxations from its two sides gave the structures before and after it. Those could stop at 0.05 eV/Å, so either may be a shelf and no true minimum.", "top_above_the_reactants_eV": {"rev-vdW-DF2": 1.21, "r²SCAN+rVV10": 1.19, "optB88-vdW": 1.27, "RPBE": 1.05, "range": "0.22 eV, 19% of their mean size (0.08 eV without RPBE)"}, "reaction_energy_eV": {"rev-vdW-DF2": -0.12, "r²SCAN+rVV10": -0.14, "optB88-vdW": -0.09, "RPBE": -0.11, "range": "0.05 eV, 43% of their mean size (0.05 eV without RPBE)", "signs": "agree"}, "rates": {"about": "By transition-state theory, at kT/h over the highest in free energy of the top and the two sides, with no tunnelling, diffusion or count of equivalent paths. Where two fragments meet, a constant is per site, and is to be multiplied by both coverages. The adsorbate's atoms vibrate harmonically on a rigid slab, with imaginary modes and those under 50 cm⁻¹ raised to that, which understates the entropy of what is loosely bound.", "°C": [200, 300, 400], "forward": {"rev-vdW-DF2_zero_point_change_to_the_top_eV": -0.05, "rev-vdW-DF2_prefactor_over_the_top_at_300_°C_per_s": "4.8e+12", "log10_rate_constant_per_s": {"rev-vdW-DF2": [0.3, 2.5, 4.0], "r²SCAN+rVV10": [0.5, 2.7, 4.2], "optB88-vdW": [-0.4, 1.9, 3.6], "RPBE": [1.9, 3.8, 5.2], "range": [2.3, 1.9, 1.6], "range_without_RPBE": [0.9, 0.8, 0.6]}}, "backward": {"rev-vdW-DF2_zero_point_change_to_the_top_eV": 0.0, "rev-vdW-DF2_prefactor_over_the_top_at_300_°C_per_s": "5.6e+12", "log10_rate_constant_per_s": {"rev-vdW-DF2": [-1.4, 1.1, 2.9], "r²SCAN+rVV10": [-1.4, 1.1, 2.9], "optB88-vdW": [-1.6, 0.9, 2.7], "RPBE": [0.3, 2.5, 4.1], "range": [1.9, 1.6, 1.4], "range_without_RPBE": [0.2, 0.2, 0.2]}}}, "in_rev-vdW-DF2": {"apart": {"SiCl2CH3*": "Si to 1 Mo; Cl to 1 Mo", "CH3*": "C to 2 Mo; H to 1 Mo", "SiCl2*": "Si to 2 Mo"}, "along_the_path": {"before": {"eV_against_the_top_on_the_structures_mesh": -1.19, "parting_C1–Si5_Å": 1.88, "bonded": "Si to 1 Mo; Cl to 1 Mo"}, "top": {"eV_against_the_top_on_the_structures_mesh": 0.0, "parting_C1–Si5_Å": 2.17, "bonded": "C to 1 Si; Si to 1 Mo and 1 Si"}, "after": {"eV_against_the_top_on_the_structures_mesh": -1.45, "parting_C1–Si5_Å": 3.95, "bonded": "C to 1 Si; Si to 2 Mo"}}, "at_the_top": {"bonds_to_the_slab_Å": {"C1–Si(s)": [2.23], "Si5–Mo(s)": [2.47], "Si5–Si(s)": [2.59]}, "own_bonds_Å": {"C1–H2": 1.1, "C1–H3": 1.11, "C1–H4": 1.1, "C1–Si5": 2.17, "Si5–Cl6": 2.11, "Si5–Cl7": 2.11}, "bader_charge_e": -0.42, "bader_charges_e": {"C1": -0.74, "H2": 0.05, "H3": 0.09, "H4": 0.05, "Si5": 1.61, "Cl6": -0.74, "Cl7": -0.74}, "work_function_eV": {"clean": 4.92, "with_it": 4.91}, "d_band_centre_of_the_bonded_atoms_when_clean_eV": -0.32, "largest_move_of_a_slab_atom_Å": 0.12, "wavenumbers_cm-1": "257i 36 62 76 115 125 201 217 231 290 359 468 480 585 712 1196 1355 1365 2889 2945 3050", "structure_Å": "C1 0.00 0.00 2.26; H2 0.98 0.48 2.11; H3 0.19 -0.65 3.14; H4 -0.75 0.74 2.56; Si5 -0.84 -1.86 1.54; Cl6 -2.69 -1.48 2.48; Cl7 0.08 -3.22 2.86; Si(s) -0.16 0.15 0.04; Mo(s) -0.63 -2.20 -0.90"}}, "run_times": ["a search for a fragment's poses with the learned potential PET-MAD (61 atoms): 313 s on 16 vCPUs (Intel Xeon).", "a search for a step's saddles with the learned potential PET-MAD (61 atoms): 1,004 s on 16 vCPUs (AMD EPYC).", "rev-vdW-DF2 search for a saddle and its ends in our DFT code, with the learned potential PET-MAD choosing the steps (61 atoms): 834 s on 16 vCPUs (Intel Xeon).", "rev-vdW-DF2 relaxation of a slab in our DFT code (54 atoms): 20 s on 16 vCPUs (AMD EPYC).", "rev-vdW-DF2 single point on a slab in our DFT code, with a search for lower electronic states, 3 runs (54 to 61 atoms): 17 to 134 s each on 16 vCPUs (AMD EPYC, Intel Xeon).", "r²SCAN+rVV10 single point on a slab in our DFT code, with a search for lower electronic states, 2 runs (54 to 61 atoms): 51 to 158 s each on 16 vCPUs (AMD EPYC, Intel Xeon).", "optB88-vdW single point on a slab in our DFT code, with a search for lower electronic states, 2 runs (54 to 61 atoms): 37 to 41 s each on 16 vCPUs (AMD EPYC, Intel Xeon).", "RPBE single point on a slab in our DFT code, with a search for lower electronic states, 2 runs (54 to 61 atoms): 41 to 70 s each on 16 vCPUs (Intel Xeon).", "searches for saddles and their ends with a learned potential, and not DFT (61 atoms): 20 s on one shared H100.", "rev-vdW-DF2 force constants of an adsorbate by finite differences in our DFT code, 2 runs (61 atoms): 154 to 244 s each on 16 vCPUs (AMD EPYC)."]}